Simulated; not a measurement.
{"material": "amorphous Al₀.₇Ta₀.₃O₁.₅₄N₀.₁₇ on 4H-SiC", "family": "amorphous insulators on GaN and silicon carbide", "design": {"channel": "4H-SiC", "host": "Al", "guest": "Ta", "share": 0.3, "nitrogen": 0.1}, "what": "one periodic stack of amorphous Al₀.₇Ta₀.₃O₁.₅₄N₀.₁₇ and 4H-SiC(0001), with two interfaces", "formula": "Al28Ta12C120H24N8O72Si120", "method": "Quenched from the melt with the learned potential PET-MAD, and partly relaxed in r²SCAN with the channel's inner planes held. The barriers use this stack's line-up, HSE06 edges for the channel, and dielectric-dependent PBE0 edges for the vibrating glass. The channel is two mirrored halves, whose backs are capped with hydrogen and face each other across a gap.", "check_against_measurements": {"summary": "Barriers for holes were compared with 18 photoemission values from three groups, mostly of simple oxides on GaN. A change of insulator within one group's values was 0.63 eV off, against 1.03 eV for predicting no change, but among the metal oxides alone it was hardly better than predicting no change. Barriers for electrons failed the same check (1.6 eV off, no better than no change), and oxynitrides, the interface's own dipole and the other properties are unchecked.", "properties": {"barrier for holes": {"bar": "missed, with an error in a change of 0.63 eV, where 0.5 was allowed and predicting no change gives 1.03", "least_change_taken_as_resolved": "0.65 eV"}}, "failed": {"barrier for electrons": "an error in a change of 1.63 eV, against a bar of 0.50 and 1.60 for predicting no change"}}, "known_limit": "Against 12 measured cases on GaN and SiC, ten of this method's conduction edges were within about 0.8 eV, as often high as low. MgO's was about 3 eV too low, and that of an oxide of Al and Ti 1.5 eV too high. So a change in the barrier for electrons between insulators was no better than predicting none.", "caveats": ["By our own rule, a cell is partly crystallised if its cations' strongest Bragg peak is over half a perfect crystal's. Glassy ones have 0.15 to 0.4 of it, and some lie between.", "The hybrid's gaps of these glasses can miss those of real films by about 2 eV either way. Silica's is 9.9 eV against a measured 8.9 (Afanas'ev and Stesmans, 2000), and MgO's barriers on GaN are 2.3 eV for holes and 0.1 for electrons, against a measured 1.2 and 2.8 (Supardan and colleagues, 2019)."], "against_photoemission": "This very pair wasn't compared. In the check's Al₂O₃ on 4H-SiC, the insulator's conduction edge over the channel's valence edge is 0.82 eV below one group's measured value, and the barrier for holes is 0.71 eV above one group's measured value. Nitrogen moves the valence edge, and this design may miss by another amount.", "quench_ps": 13.8, "partly_crystallised": false, "strongest_bragg_peak_of_the_cations": 0.31, "barriers_ev": {"electrons": 1.006, "holes": 1.934}, "r2scan_gap_at_one_k_point_ev": 2.939, "largest_force_left_ev_angstrom": 0.086, "structure_from_learned_potential": {"lattice_angstrom": [[9.228, 5.328, 0.0], [-9.228, 5.328, 0.0], [0.0, 0.0, 45.238]], "sites_fractional": [["Si", 0.999, 0.4985, 0.6069], ["Si", 0.1679, 0.8356, 0.6055], ["Si", 0.0007, 0.0007, 0.6056], ["Si", 0.1665, 0.3363, 0.6074], ["Si", 0.3282, 0.6649, 0.6057], ["Si", 0.3328, 0.1709, 0.6047], ["Si", 0.4962, 0.5001, 0.6064], ["Si", 0.6637, 0.841, 0.6081], ["Si", 0.4999, 0.0075, 0.6045], ["Si", 0.6668, 0.3354, 0.607], ["Si", 0.8319, 0.669, 0.6053], ["Si", 0.832, 0.1672, 0.6049], ["C", 0.1632, 0.6663, 0.592], ["C", 0.3325, 0.0042, 0.5912], ["C", 0.166, 0.1701, 0.5923], ["C", 0.3319, 0.5005, 0.5922], ["C", 0.4961, 0.8357, 0.5926], ["C", 0.5008, 0.3363, 0.592], ["C", 0.6634, 0.6703, 0.5934], ["C", 0.8334, 0.0004, 0.5924], ["C", 0.6669, 0.1705, 0.5909], ["C", 0.8334, 0.5014, 0.5927], ["C", 0.9999, 0.834, 0.5919], ["C", 0.0011, 0.3344, 0.5922], ["Si", 0.1656, 0.6662, 0.5503], ["Si", 0.3333, 0.0007, 0.5497], ["Si", 0.1664, 0.1676, 0.5503], ["Si", 0.333, 0.4999, 0.5503], ["Si", 0.4994, 0.8336, 0.5505], ["Si", 0.5005, 0.3339, 0.5502], ["Si", 0.6657, 0.6675, 0.5508], ["Si", 0.8331, 0.9996, 0.5504], ["Si", 0.6667, 0.1677, 0.5498], ["Si", 0.8334, 0.4999, 0.5506], ["Si", 0.9998, 0.8331, 0.5501], ["Si", 0.0006, 0.3337, 0.5504], ["C", 0.1667, 0.5, 0.5363], ["C", 0.3333, 0.8333, 0.5363], ["C", 0.1667, 1.0, 0.5363], ["C", 0.3333, 0.3333, 0.5363], ["C", 0.5, 0.6667, 0.5363], ["C", 0.5, 0.1667, 0.5363], ["C", 0.6667, 0.5, 0.5363], ["C", 0.8333, 0.8333, 0.5363], ["C", 0.6667, 1.0, 0.5363], ["C", 0.8333, 0.3333, 0.5363], ["C", 0.0, 0.6667, 0.5363], ["C", 0.0, 0.1667, 0.5363], ["Si", 0.1667, 0.5, 0.4945], ["Si", 0.3333, 0.8333, 0.4945], ["Si", 0.1667, 1.0, 0.4945], ["Si", 0.3333, 0.3333, 0.4945], ["Si", 0.5, 0.6667, 0.4945], ["Si", 0.5, 0.1667, 0.4945], ["Si", 0.6667, 0.5, 0.4945], ["Si", 0.8333, 0.8333, 0.4945], ["Si", 0.6667, 1.0, 0.4945], ["Si", 0.8333, 0.3333, 0.4945], ["Si", 0.0, 0.6667, 0.4945], ["Si", 0.0, 0.1667, 0.4945], ["C", 0.1667, 0.6667, 0.4805], ["C", 0.3333, 0.0, 0.4805], ["C", 0.1667, 0.1667, 0.4805], ["C", 0.3333, 0.5, 0.4805], ["C", 0.5, 0.8333, 0.4805], ["C", 0.5, 0.3333, 0.4805], ["C", 0.6667, 0.6667, 0.4805], ["C", 0.8333, 0.0, 0.4805], ["C", 0.6667, 0.1667, 0.4805], ["C", 0.8333, 0.5, 0.4805], ["C", 0.0, 0.8333, 0.4805], ["C", 0.0, 0.3333, 0.4805], ["Si", 0.1667, 0.6667, 0.4388], ["Si", 0.3333, 0.0, 0.4388], ["Si", 0.1667, 0.1667, 0.4388], ["Si", 0.3333, 0.5, 0.4388], ["Si", 0.5, 0.8333, 0.4388], ["Si", 0.5, 0.3333, 0.4388], ["Si", 0.6667, 0.6667, 0.4388], ["Si", 0.8333, 0.0, 0.4388], ["Si", 0.6667, 0.1667, 0.4388], ["Si", 0.8333, 0.5, 0.4388], ["Si", 0.0, 0.8333, 0.4388], ["Si", 0.0, 0.3333, 0.4388], ["C", 1.0, 0.5, 0.425], ["C", 0.1667, 0.8333, 0.425], ["C", 0.0, 0.0, 0.425], ["C", 0.1667, 0.3333, 0.425], ["C", 0.3333, 0.6667, 0.425], ["C", 0.3333, 0.1667, 0.425], ["C", 0.5, 0.5, 0.425], ["C", 0.6667, 0.8333, 0.425], ["C", 0.5, 1.0, 0.425], ["C", 0.6667, 0.3333, 0.425], ["C", 0.8333, 0.6667, 0.425], ["C", 0.8333, 0.1667, 0.425], ["Si", 1.0, 0.5, 0.3831], ["Si", 0.1667, 0.8333, 0.3831], ["Si", 0.0, 0.0, 0.3831], ["Si", 0.1667, 0.3333, 0.3831], ["Si", 0.3333, 0.6667, 0.3831], ["Si", 0.3333, 0.1667, 0.3831], ["Si", 0.5, 0.5, 0.3831], ["Si", 0.6667, 0.8333, 0.3831], ["Si", 0.5, 1.0, 0.3831], ["Si", 0.6667, 0.3333, 0.3831], ["Si", 0.8333, 0.6667, 0.3831], ["Si", 0.8333, 0.1667, 0.3831], ["C", 0.1667, 0.6667, 0.3692], ["C", 0.3333, 0.0, 0.3692], ["C", 0.1667, 0.1667, 0.3692], ["C", 0.3333, 0.5, 0.3692], ["C", 0.5, 0.8333, 0.3692], ["C", 0.5, 0.3333, 0.3692], ["C", 0.6667, 0.6667, 0.3692], ["C", 0.8333, 0.0, 0.3692], ["C", 0.6667, 0.1667, 0.3692], ["C", 0.8333, 0.5, 0.3692], ["C", 0.0, 0.8333, 0.3692], ["C", 0.0, 0.3333, 0.3692], ["H", 0.1667, 0.6667, 0.3455], ["H", 0.3333, 0.0, 0.3455], ["H", 0.1667, 0.1667, 0.3455], ["H", 0.3333, 0.5, 0.3455], ["H", 0.5, 0.8333, 0.3455], ["H", 0.5, 0.3333, 0.3455], ["H", 0.6667, 0.6667, 0.3455], ["H", 0.8333, 0.0, 0.3455], ["H", 0.6667, 0.1667, 0.3455], ["H", 0.8333, 0.5, 0.3455], ["H", 0.0, 0.8333, 0.3455], ["H", 0.0, 0.3333, 0.3455], ["Si", 0.9988, 0.5028, 0.9994], ["Si", 0.1717, 0.8389, 0.9986], ["Si", 0.0054, 0.0054, 0.0005], ["Si", 0.1704, 0.3436, 0.0012], ["Si", 0.3343, 0.6753, 0.9989], ["Si", 0.3383, 0.1704, 0.0001], ["Si", 0.505, 0.5103, 0.9993], ["Si", 0.6682, 0.8376, 0.0012], ["Si", 0.5013, 0.0031, 0.9987], ["Si", 0.6712, 0.3391, 0.9994], ["Si", 0.834, 0.6694, 0.0005], ["Si", 0.8402, 0.1696, 0.0007], ["C", 0.1664, 0.6704, 0.013], ["C", 0.3367, 0.0034, 0.0141], ["C", 0.1713, 0.1735, 0.0137], ["C", 0.3374, 0.5085, 0.0133], ["C", 0.5016, 0.8389, 0.0139], ["C", 0.5039, 0.3396, 0.0125], ["C", 0.6695, 0.6719, 0.0146], ["C", 0.8375, 0.0024, 0.0142], ["C", 0.6696, 0.1699, 0.0121], ["C", 0.8336, 0.5023, 0.0145], ["C", 0.0042, 0.8379, 0.0129], ["C", 0.002, 0.3384, 0.0145], ["Si", 0.1666, 0.6675, 0.0551], ["Si", 0.3339, 0.0, 0.0556], ["Si", 0.1675, 0.1677, 0.0557], ["Si", 0.3342, 0.5019, 0.0554], ["Si", 0.4998, 0.8343, 0.0555], ["Si", 0.5009, 0.3347, 0.0552], ["Si", 0.6669, 0.6672, 0.0559], ["Si", 0.8342, 0.0001, 0.0559], ["Si", 0.6669, 0.1671, 0.0551], ["Si", 0.8331, 0.4999, 0.0558], ["Si", 0.001, 0.8341, 0.0553], ["Si", 0.0002, 0.3345, 0.0559], ["C", 0.1667, 0.5, 0.0695], ["C", 0.3333, 0.8333, 0.0695], ["C", 0.1667, 1.0, 0.0695], ["C", 0.3333, 0.3333, 0.0695], ["C", 0.5, 0.6667, 0.0695], ["C", 0.5, 0.1667, 0.0695], ["C", 0.6667, 0.5, 0.0695], ["C", 0.8333, 0.8333, 0.0695], ["C", 0.6667, 1.0, 0.0695], ["C", 0.8333, 0.3333, 0.0695], ["C", 0.0, 0.6667, 0.0695], ["C", 0.0, 0.1667, 0.0695], ["Si", 0.1667, 0.5, 0.1113], ["Si", 0.3333, 0.8333, 0.1113], ["Si", 0.1667, 1.0, 0.1113], ["Si", 0.3333, 0.3333, 0.1113], ["Si", 0.5, 0.6667, 0.1113], ["Si", 0.5, 0.1667, 0.1113], ["Si", 0.6667, 0.5, 0.1113], ["Si", 0.8333, 0.8333, 0.1113], ["Si", 0.6667, 1.0, 0.1113], ["Si", 0.8333, 0.3333, 0.1113], ["Si", 0.0, 0.6667, 0.1113], ["Si", 0.0, 0.1667, 0.1113], ["C", 0.1667, 0.6667, 0.1253], ["C", 0.3333, 0.0, 0.1253], ["C", 0.1667, 0.1667, 0.1253], ["C", 0.3333, 0.5, 0.1253], ["C", 0.5, 0.8333, 0.1253], ["C", 0.5, 0.3333, 0.1253], ["C", 0.6667, 0.6667, 0.1253], ["C", 0.8333, 0.0, 0.1253], ["C", 0.6667, 0.1667, 0.1253], ["C", 0.8333, 0.5, 0.1253], ["C", 0.0, 0.8333, 0.1253], ["C", 0.0, 0.3333, 0.1253], ["Si", 0.1667, 0.6667, 0.167], ["Si", 0.3333, 0.0, 0.167], ["Si", 0.1667, 0.1667, 0.167], ["Si", 0.3333, 0.5, 0.167], ["Si", 0.5, 0.8333, 0.167], ["Si", 0.5, 0.3333, 0.167], ["Si", 0.6667, 0.6667, 0.167], ["Si", 0.8333, 0.0, 0.167], ["Si", 0.6667, 0.1667, 0.167], ["Si", 0.8333, 0.5, 0.167], ["Si", 0.0, 0.8333, 0.167], ["Si", 0.0, 0.3333, 0.167], ["C", 1.0, 0.5, 0.1808], ["C", 0.1667, 0.8333, 0.1808], ["C", 0.0, 0.0, 0.1808], ["C", 0.1667, 0.3333, 0.1808], ["C", 0.3333, 0.6667, 0.1808], ["C", 0.3333, 0.1667, 0.1808], ["C", 0.5, 0.5, 0.1808], ["C", 0.6667, 0.8333, 0.1808], ["C", 0.5, 1.0, 0.1808], ["C", 0.6667, 0.3333, 0.1808], ["C", 0.8333, 0.6667, 0.1808], ["C", 0.8333, 0.1667, 0.1808], ["Si", 1.0, 0.5, 0.2226], ["Si", 0.1667, 0.8333, 0.2226], ["Si", 0.0, 0.0, 0.2226], ["Si", 0.1667, 0.3333, 0.2226], ["Si", 0.3333, 0.6667, 0.2226], ["Si", 0.3333, 0.1667, 0.2226], ["Si", 0.5, 0.5, 0.2226], ["Si", 0.6667, 0.8333, 0.2226], ["Si", 0.5, 1.0, 0.2226], ["Si", 0.6667, 0.3333, 0.2226], ["Si", 0.8333, 0.6667, 0.2226], ["Si", 0.8333, 0.1667, 0.2226], ["C", 0.1667, 0.6667, 0.2366], ["C", 0.3333, 0.0, 0.2366], ["C", 0.1667, 0.1667, 0.2366], ["C", 0.3333, 0.5, 0.2366], ["C", 0.5, 0.8333, 0.2366], ["C", 0.5, 0.3333, 0.2366], ["C", 0.6667, 0.6667, 0.2366], ["C", 0.8333, 0.0, 0.2366], ["C", 0.6667, 0.1667, 0.2366], ["C", 0.8333, 0.5, 0.2366], ["C", 0.0, 0.8333, 0.2366], ["C", 0.0, 0.3333, 0.2366], ["H", 0.1667, 0.6667, 0.2602], ["H", 0.3333, 0.0, 0.2602], ["H", 0.1667, 0.1667, 0.2602], ["H", 0.3333, 0.5, 0.2602], ["H", 0.5, 0.8333, 0.2602], ["H", 0.5, 0.3333, 0.2602], ["H", 0.6667, 0.6667, 0.2602], ["H", 0.8333, 0.0, 0.2602], ["H", 0.6667, 0.1667, 0.2602], ["H", 0.8333, 0.5, 0.2602], ["H", 0.0, 0.8333, 0.2602], ["H", 0.0, 0.3333, 0.2602], ["N", 0.028, 0.8532, 0.6987], ["O", 0.1152, 0.4758, 0.7499], ["O", 0.1479, 0.5046, 0.9003], ["O", 0.6379, 0.3591, 0.7876], ["O", 0.4504, 0.8495, 0.6853], ["O", 0.683, 0.8285, 0.75], ["O", 0.2892, 0.0318, 0.8584], ["O", 0.8651, 0.1615, 0.9653], ["O", 0.4958, 0.3115, 0.913], ["Ta", 0.3586, 0.5798, 0.8142], ["Al", 0.3513, 0.3403, 0.9051], ["O", 0.0204, 0.996, 0.6414], ["Ta", 0.0392, 0.5835, 0.8853], ["O", 0.1377, 0.4102, 0.814], ["O", 0.5527, 0.2141, 0.7353], ["Al", 0.8482, 0.5254, 0.9459], ["O", 0.3425, 0.1579, 0.964], ["Al", 0.8905, 0.7643, 0.8947], ["Al", 0.3127, 0.3387, 0.6711], ["O", 0.4937, 0.0045, 0.9615], ["N", 0.1864, 0.85, 0.6431], ["O", 0.3719, 0.7413, 0.7974], ["Al", 0.8606, 0.9783, 0.8436], ["Ta", 0.9972, 0.3213, 0.7753], ["Al", 0.5855, 0.6709, 0.731], ["O", 0.9063, 0.0758, 0.7179], ["N", 0.7847, 0.5057, 0.6997], ["O", 0.1559, 0.2651, 0.7462], ["O", 0.4633, 0.7814, 0.915], ["Al", 0.4899, 0.1852, 0.6629], ["O", 0.1829, 0.8507, 0.7974], ["Al", 0.0226, 0.8063, 0.7752], ["O", 0.7774, 0.883, 0.8102], ["O", 0.6904, 0.1358, 0.6882], ["Al", 0.8181, 0.9392, 0.773], ["O", 0.3078, 0.3128, 0.8672], ["O", 0.1599, 0.3526, 0.9648], ["O", 0.9541, 0.3436, 0.6904], ["Al", 0.99, 0.413, 0.8324], ["N", 0.5574, 0.5807, 0.8149], ["O", 0.9429, 0.2044, 0.9081], ["O", 0.1791, 0.3478, 0.6442], ["Al", 0.1293, 0.466, 0.6738], ["O", 0.9197, 0.1249, 0.7809], ["O", 0.7286, 0.737, 0.9143], ["Al", 0.367, 0.8922, 0.7825], ["O", 0.8137, 0.2541, 0.7491], ["O", 0.3573, 0.6232, 0.8546], ["O", 0.5149, 0.5345, 0.9634], ["Al", 0.6129, 0.9767, 0.665], ["O", 0.4871, 0.4839, 0.6432], ["Al", 0.3351, 0.6239, 0.8929], ["O", 0.3591, 0.0471, 0.6881], ["O", 0.3381, 0.6974, 0.9633], ["Ta", 0.9902, 0.6618, 0.7086], ["O", 0.3054, 0.6511, 0.6416], ["Ta", 0.2498, 0.1653, 0.8404], ["Ta", 0.5064, 0.4263, 0.7861], ["Al", 0.6478, 0.2167, 0.7702], ["O", 0.0753, 0.5991, 0.8398], ["O", 0.9919, 0.4742, 0.6434], ["O", 0.3533, 0.8833, 0.7421], ["O", 0.9063, 0.375, 0.8673], ["Ta", 0.5316, 0.1828, 0.9324], ["O", 0.9764, 0.9295, 0.761], ["Al", 0.6026, 0.3888, 0.7216], ["O", 0.4066, 0.6457, 0.732], ["O", 0.978, 0.497, 0.9638], ["O", 0.2225, 0.7621, 0.9024], ["O", 0.8277, 0.6556, 0.9651], ["Al", 0.2684, 0.4598, 0.738], ["O", 0.028, 0.0233, 0.9632], ["Al", 0.3459, 0.7529, 0.7169], ["O", 0.3405, 0.4703, 0.7776], ["Ta", 0.0853, 0.0853, 0.7292], ["O", 0.4906, 0.3427, 0.6873], ["O", 0.4127, 0.5254, 0.9099], ["O", 0.0617, 0.9123, 0.911], ["O", 0.7909, 0.0771, 0.8577], ["O", 0.2594, 0.4375, 0.6958], ["Al", 0.3853, 0.0544, 0.7272], ["O", 0.5042, 0.0276, 0.6413], ["Al", 0.1833, 0.0183, 0.9415], ["O", 0.6335, 0.656, 0.6931], ["Al", 0.8387, 0.1936, 0.7135], ["N", 0.167, 0.6553, 0.6941], ["O", 0.8191, 0.8004, 0.8596], ["Al", 0.3385, 0.8334, 0.9384], ["N", 0.8897, 0.5861, 0.9076], ["Ta", 0.6722, 0.5409, 0.6688], ["O", 0.2425, 0.0615, 0.7428], ["O", 0.1844, 0.1602, 0.6899], ["Al", 0.7486, 0.7162, 0.8239], ["Al", 0.2869, 0.7779, 0.6632], ["O", 0.9094, 0.7187, 0.8079], ["O", 0.051, 0.0706, 0.8376], ["Al", 0.2046, 0.9129, 0.889], ["Ta", 0.0294, 0.1936, 0.9414], ["O", 0.0003, 0.678, 0.7489], ["O", 0.8192, 0.1668, 0.6404], ["N", 0.5568, 0.495, 0.7455], ["N", 0.6667, 0.3348, 0.6457], ["O", 0.343, 0.0155, 0.9186], ["Ta", 0.5663, 0.692, 0.9351], ["O", 0.3471, 0.2464, 0.8052], ["O", 0.0517, 0.7792, 0.8661], ["O", 0.6657, 0.1806, 0.9074], ["O", 0.817, 0.6635, 0.6416], ["O", 0.6776, 0.3427, 0.9613], ["Al", 0.8111, 0.1991, 0.884], ["Al", 0.8219, 0.3099, 0.6616], ["O", 0.1969, 0.193, 0.9225], ["O", 0.6607, 0.8336, 0.9652], ["O", 0.6564, 0.8657, 0.6433], ["O", 0.5232, 0.0547, 0.786], ["Ta", 0.1485, 0.9781, 0.6684], ["Al", 0.0667, 0.7507, 0.8282], ["O", 0.8804, 0.3556, 0.8015], ["O", 0.1895, 0.8587, 0.9619], ["O", 0.3356, 0.1766, 0.6419]]}, "structure_after_r2scan": {"lattice_angstrom": [[9.228, 5.328, 0.0], [-9.228, 5.328, 0.0], [0.0, 0.0, 45.238]], "sites_fractional": [["Si", 0.9976, 0.4945, 0.6069], ["Si", 0.1669, 0.8313, 0.6055], ["Si", 0.9991, 0.9963, 0.6056], ["Si", 0.1653, 0.3327, 0.6072], ["Si", 0.3277, 0.6614, 0.6054], ["Si", 0.3312, 0.1672, 0.6047], ["Si", 0.4953, 0.4962, 0.6063], ["Si", 0.6629, 0.8372, 0.6079], ["Si", 0.4989, 0.0031, 0.6044], ["Si", 0.6649, 0.3305, 0.6069], ["Si", 0.8303, 0.6645, 0.6053], ["Si", 0.8313, 0.1641, 0.6048], ["C", 0.1623, 0.6626, 0.5919], ["C", 0.3317, 0.0011, 0.5914], ["C", 0.1645, 0.1664, 0.5925], ["C", 0.3313, 0.4972, 0.5922], ["C", 0.4953, 0.8323, 0.5925], ["C", 0.4992, 0.3325, 0.5921], ["C", 0.6626, 0.6671, 0.5935], ["C", 0.8328, 0.9974, 0.5924], ["C", 0.6658, 0.1665, 0.5909], ["C", 0.8321, 0.4979, 0.5928], ["C", 0.9983, 0.83, 0.592], ["C", 0.0002, 0.3314, 0.5921], ["Si", 0.1652, 0.6656, 0.5503], ["Si", 0.3332, 0.0003, 0.5499], ["Si", 0.1661, 0.167, 0.5503], ["Si", 0.3329, 0.4993, 0.5503], ["Si", 0.4992, 0.8331, 0.5505], ["Si", 0.5002, 0.3331, 0.5502], ["Si", 0.6655, 0.667, 0.5508], ["Si", 0.8332, 0.9992, 0.5505], ["Si", 0.6664, 0.167, 0.5498], ["Si", 0.8333, 0.4992, 0.5506], ["Si", 0.9996, 0.8324, 0.5502], ["Si", 0.0006, 0.3332, 0.5504], ["C", 0.1667, 0.5, 0.5363], ["C", 0.3333, 0.8333, 0.5363], ["C", 0.1667, 1.0, 0.5363], ["C", 0.3333, 0.3333, 0.5363], ["C", 0.5, 0.6667, 0.5363], ["C", 0.5, 0.1667, 0.5363], ["C", 0.6667, 0.5, 0.5363], ["C", 0.8333, 0.8333, 0.5363], ["C", 0.6667, 1.0, 0.5363], ["C", 0.8333, 0.3333, 0.5363], ["C", 0.0, 0.6667, 0.5363], ["C", 0.0, 0.1667, 0.5363], ["Si", 0.1667, 0.5, 0.4945], ["Si", 0.3333, 0.8333, 0.4945], ["Si", 0.1667, 1.0, 0.4945], ["Si", 0.3333, 0.3333, 0.4945], ["Si", 0.5, 0.6667, 0.4945], ["Si", 0.5, 0.1667, 0.4945], ["Si", 0.6667, 0.5, 0.4945], ["Si", 0.8333, 0.8333, 0.4945], ["Si", 0.6667, 1.0, 0.4945], ["Si", 0.8333, 0.3333, 0.4945], ["Si", 0.0, 0.6667, 0.4945], ["Si", 0.0, 0.1667, 0.4945], ["C", 0.1667, 0.6667, 0.4805], ["C", 0.3333, 0.0, 0.4805], ["C", 0.1667, 0.1667, 0.4805], ["C", 0.3333, 0.5, 0.4805], ["C", 0.5, 0.8333, 0.4805], ["C", 0.5, 0.3333, 0.4805], ["C", 0.6667, 0.6667, 0.4805], ["C", 0.8333, 0.0, 0.4805], ["C", 0.6667, 0.1667, 0.4805], ["C", 0.8333, 0.5, 0.4805], ["C", 0.0, 0.8333, 0.4805], ["C", 0.0, 0.3333, 0.4805], ["Si", 0.1667, 0.6667, 0.4388], ["Si", 0.3333, 0.0, 0.4388], ["Si", 0.1667, 0.1667, 0.4388], ["Si", 0.3333, 0.5, 0.4388], ["Si", 0.5, 0.8333, 0.4388], ["Si", 0.5, 0.3333, 0.4388], ["Si", 0.6667, 0.6667, 0.4388], ["Si", 0.8333, 0.0, 0.4388], ["Si", 0.6667, 0.1667, 0.4388], ["Si", 0.8333, 0.5, 0.4388], ["Si", 0.0, 0.8333, 0.4388], ["Si", 0.0, 0.3333, 0.4388], ["C", 1.0, 0.5, 0.425], ["C", 0.1667, 0.8333, 0.425], ["C", 0.0, 0.0, 0.425], ["C", 0.1667, 0.3333, 0.425], ["C", 0.3333, 0.6667, 0.425], ["C", 0.3333, 0.1667, 0.425], ["C", 0.5, 0.5, 0.425], ["C", 0.6667, 0.8333, 0.425], ["C", 0.5, 1.0, 0.425], ["C", 0.6667, 0.3333, 0.425], ["C", 0.8333, 0.6667, 0.425], ["C", 0.8333, 0.1667, 0.425], ["Si", 1.0, 0.5, 0.3831], ["Si", 0.1667, 0.8333, 0.3831], ["Si", 0.0, 0.0, 0.3831], ["Si", 0.1667, 0.3333, 0.3831], ["Si", 0.3333, 0.6667, 0.3831], ["Si", 0.3333, 0.1667, 0.3831], ["Si", 0.5, 0.5, 0.3831], ["Si", 0.6667, 0.8333, 0.3831], ["Si", 0.5, 1.0, 0.3831], ["Si", 0.6667, 0.3333, 0.3831], ["Si", 0.8333, 0.6667, 0.3831], ["Si", 0.8333, 0.1667, 0.3831], ["C", 0.1667, 0.6667, 0.3692], ["C", 0.3333, 0.0, 0.3692], ["C", 0.1667, 0.1667, 0.3692], ["C", 0.3333, 0.5, 0.3692], ["C", 0.5, 0.8333, 0.3692], ["C", 0.5, 0.3333, 0.3692], ["C", 0.6667, 0.6667, 0.3692], ["C", 0.8333, 0.0, 0.3692], ["C", 0.6667, 0.1667, 0.3692], ["C", 0.8333, 0.5, 0.3692], ["C", 0.0, 0.8333, 0.3692], ["C", 0.0, 0.3333, 0.3692], ["H", 0.1667, 0.6667, 0.3455], ["H", 0.3333, 0.0, 0.3455], ["H", 0.1667, 0.1667, 0.3455], ["H", 0.3333, 0.5, 0.3455], ["H", 0.5, 0.8333, 0.3455], ["H", 0.5, 0.3333, 0.3455], ["H", 0.6667, 0.6667, 0.3455], ["H", 0.8333, 0.0, 0.3455], ["H", 0.6667, 0.1667, 0.3455], ["H", 0.8333, 0.5, 0.3455], ["H", 0.0, 0.8333, 0.3455], ["H", 0.0, 0.3333, 0.3455], ["Si", 0.9979, 0.4999, 0.9995], ["Si", 0.1701, 0.8355, 0.9989], ["Si", 0.0035, 0.0017, 0.0006], ["Si", 0.169, 0.3402, 0.0009], ["Si", 0.333, 0.6718, 0.9991], ["Si", 0.3369, 0.1667, 0.9998], ["Si", 0.5033, 0.5064, 0.9995], ["Si", 0.6666, 0.8341, 0.001], ["Si", 0.5001, 0.9997, 0.999], ["Si", 0.6694, 0.3355, 0.9995], ["Si", 0.8327, 0.6661, 0.0004], ["Si", 0.8393, 0.167, 0.0007], ["C", 0.1655, 0.6676, 0.0131], ["C", 0.3355, 0.0006, 0.0141], ["C", 0.1702, 0.1705, 0.0134], ["C", 0.336, 0.5052, 0.0132], ["C", 0.5008, 0.8359, 0.0139], ["C", 0.5023, 0.3363, 0.0124], ["C", 0.6685, 0.6691, 0.0145], ["C", 0.8356, 0.9993, 0.0141], ["C", 0.6689, 0.1673, 0.0121], ["C", 0.8324, 0.4995, 0.0145], ["C", 0.0026, 0.8348, 0.0129], ["C", 0.0013, 0.336, 0.0145], ["Si", 0.1663, 0.6669, 0.0551], ["Si", 0.3336, 0.9995, 0.0555], ["Si", 0.1674, 0.1673, 0.0555], ["Si", 0.3338, 0.5013, 0.0553], ["Si", 0.4996, 0.8338, 0.0555], ["Si", 0.5006, 0.3341, 0.0551], ["Si", 0.6668, 0.6668, 0.0558], ["Si", 0.8338, 0.9995, 0.0558], ["Si", 0.6669, 0.1666, 0.0551], ["Si", 0.8328, 0.4994, 0.0557], ["Si", 0.0006, 0.8335, 0.0553], ["Si", 0.0001, 0.3341, 0.0558], ["C", 0.1667, 0.5, 0.0695], ["C", 0.3333, 0.8333, 0.0695], ["C", 0.1667, 1.0, 0.0695], ["C", 0.3333, 0.3333, 0.0695], ["C", 0.5, 0.6667, 0.0695], ["C", 0.5, 0.1667, 0.0695], ["C", 0.6667, 0.5, 0.0695], ["C", 0.8333, 0.8333, 0.0695], ["C", 0.6667, 1.0, 0.0695], ["C", 0.8333, 0.3333, 0.0695], ["C", 0.0, 0.6667, 0.0695], ["C", 0.0, 0.1667, 0.0695], ["Si", 0.1667, 0.5, 0.1113], ["Si", 0.3333, 0.8333, 0.1113], ["Si", 0.1667, 1.0, 0.1113], ["Si", 0.3333, 0.3333, 0.1113], ["Si", 0.5, 0.6667, 0.1113], ["Si", 0.5, 0.1667, 0.1113], ["Si", 0.6667, 0.5, 0.1113], ["Si", 0.8333, 0.8333, 0.1113], ["Si", 0.6667, 1.0, 0.1113], ["Si", 0.8333, 0.3333, 0.1113], ["Si", 0.0, 0.6667, 0.1113], ["Si", 0.0, 0.1667, 0.1113], ["C", 0.1667, 0.6667, 0.1253], ["C", 0.3333, 0.0, 0.1253], ["C", 0.1667, 0.1667, 0.1253], ["C", 0.3333, 0.5, 0.1253], ["C", 0.5, 0.8333, 0.1253], ["C", 0.5, 0.3333, 0.1253], ["C", 0.6667, 0.6667, 0.1253], ["C", 0.8333, 0.0, 0.1253], ["C", 0.6667, 0.1667, 0.1253], ["C", 0.8333, 0.5, 0.1253], ["C", 0.0, 0.8333, 0.1253], ["C", 0.0, 0.3333, 0.1253], ["Si", 0.1667, 0.6667, 0.167], ["Si", 0.3333, 0.0, 0.167], ["Si", 0.1667, 0.1667, 0.167], ["Si", 0.3333, 0.5, 0.167], ["Si", 0.5, 0.8333, 0.167], ["Si", 0.5, 0.3333, 0.167], ["Si", 0.6667, 0.6667, 0.167], ["Si", 0.8333, 0.0, 0.167], ["Si", 0.6667, 0.1667, 0.167], ["Si", 0.8333, 0.5, 0.167], ["Si", 0.0, 0.8333, 0.167], ["Si", 0.0, 0.3333, 0.167], ["C", 1.0, 0.5, 0.1808], ["C", 0.1667, 0.8333, 0.1808], ["C", 0.0, 0.0, 0.1808], ["C", 0.1667, 0.3333, 0.1808], ["C", 0.3333, 0.6667, 0.1808], ["C", 0.3333, 0.1667, 0.1808], ["C", 0.5, 0.5, 0.1808], ["C", 0.6667, 0.8333, 0.1808], ["C", 0.5, 1.0, 0.1808], ["C", 0.6667, 0.3333, 0.1808], ["C", 0.8333, 0.6667, 0.1808], ["C", 0.8333, 0.1667, 0.1808], ["Si", 1.0, 0.5, 0.2226], ["Si", 0.1667, 0.8333, 0.2226], ["Si", 0.0, 0.0, 0.2226], ["Si", 0.1667, 0.3333, 0.2226], ["Si", 0.3333, 0.6667, 0.2226], ["Si", 0.3333, 0.1667, 0.2226], ["Si", 0.5, 0.5, 0.2226], ["Si", 0.6667, 0.8333, 0.2226], ["Si", 0.5, 1.0, 0.2226], ["Si", 0.6667, 0.3333, 0.2226], ["Si", 0.8333, 0.6667, 0.2226], ["Si", 0.8333, 0.1667, 0.2226], ["C", 0.1667, 0.6667, 0.2366], ["C", 0.3333, 0.0, 0.2366], ["C", 0.1667, 0.1667, 0.2366], ["C", 0.3333, 0.5, 0.2366], ["C", 0.5, 0.8333, 0.2366], ["C", 0.5, 0.3333, 0.2366], ["C", 0.6667, 0.6667, 0.2366], ["C", 0.8333, 0.0, 0.2366], ["C", 0.6667, 0.1667, 0.2366], ["C", 0.8333, 0.5, 0.2366], ["C", 0.0, 0.8333, 0.2366], ["C", 0.0, 0.3333, 0.2366], ["H", 0.1667, 0.6667, 0.2602], ["H", 0.3333, 0.0, 0.2602], ["H", 0.1667, 0.1667, 0.2602], ["H", 0.3333, 0.5, 0.2602], ["H", 0.5, 0.8333, 0.2602], ["H", 0.5, 0.3333, 0.2602], ["H", 0.6667, 0.6667, 0.2602], ["H", 0.8333, 0.0, 0.2602], ["H", 0.6667, 0.1667, 0.2602], ["H", 0.8333, 0.5, 0.2602], ["H", 0.0, 0.8333, 0.2602], ["H", 0.0, 0.3333, 0.2602], ["N", 0.0252, 0.8361, 0.6987], ["O", 0.1095, 0.4583, 0.75], ["O", 0.1431, 0.4912, 0.9006], ["O", 0.6322, 0.3401, 0.7875], ["O", 0.4477, 0.8386, 0.6856], ["O", 0.6773, 0.8126, 0.7504], ["O", 0.2836, 0.0194, 0.8585], ["O", 0.8654, 0.1591, 0.9652], ["O", 0.4914, 0.2994, 0.9121], ["Ta", 0.3543, 0.5629, 0.8145], ["Al", 0.3473, 0.3299, 0.9043], ["O", 0.0169, 0.9868, 0.6416], ["Ta", 0.0339, 0.5692, 0.8852], ["O", 0.1341, 0.3933, 0.8142], ["O", 0.5467, 0.1985, 0.7351], ["Al", 0.8453, 0.5179, 0.9463], ["O", 0.341, 0.1514, 0.9638], ["Al", 0.8868, 0.7507, 0.895], ["Al", 0.3075, 0.323, 0.671], ["O", 0.4924, 0.9992, 0.9618], ["N", 0.184, 0.8412, 0.6432], ["O", 0.3672, 0.7231, 0.7973], ["Al", 0.8529, 0.9604, 0.8439], ["Ta", 0.9897, 0.3028, 0.7751], ["Al", 0.5804, 0.6548, 0.7315], ["O", 0.9029, 0.0628, 0.7178], ["N", 0.7807, 0.4906, 0.6994], ["O", 0.1515, 0.2497, 0.7471], ["O", 0.4611, 0.7727, 0.9149], ["Al", 0.4858, 0.1745, 0.6628], ["O", 0.1796, 0.8329, 0.7971], ["Al", 0.0194, 0.7899, 0.7749], ["O", 0.772, 0.8642, 0.8106], ["O", 0.6868, 0.1245, 0.6882], ["Al", 0.8128, 0.9213, 0.7734], ["O", 0.3032, 0.3014, 0.8665], ["O", 0.1598, 0.3472, 0.9644], ["O", 0.9512, 0.3326, 0.6904], ["Al", 0.9872, 0.396, 0.8327], ["N", 0.5534, 0.5619, 0.8154], ["O", 0.9378, 0.1877, 0.9079], ["O", 0.1767, 0.3406, 0.6443], ["Al", 0.1274, 0.4534, 0.6737], ["O", 0.9146, 0.1066, 0.7811], ["O", 0.7241, 0.7239, 0.9143], ["Al", 0.3629, 0.8739, 0.7821], ["O", 0.8084, 0.2374, 0.7488], ["O", 0.352, 0.6089, 0.8547], ["O", 0.5115, 0.5272, 0.9635], ["Al", 0.6084, 0.9663, 0.665], ["O", 0.4857, 0.4767, 0.6432], ["Al", 0.3303, 0.6141, 0.8933], ["O", 0.3536, 0.0346, 0.6878], ["O", 0.336, 0.692, 0.9634], ["Ta", 0.987, 0.6448, 0.7083], ["O", 0.306, 0.6461, 0.6412], ["Ta", 0.2423, 0.1507, 0.8403], ["Ta", 0.5019, 0.4087, 0.7861], ["Al", 0.6414, 0.1983, 0.7696], ["O", 0.0695, 0.5818, 0.8397], ["O", 0.9894, 0.4685, 0.6435], ["O", 0.3467, 0.867, 0.7418], ["O", 0.9023, 0.3587, 0.8675], ["Ta", 0.5292, 0.1744, 0.9325], ["O", 0.9695, 0.9105, 0.7608], ["Al", 0.5999, 0.3746, 0.7213], ["O", 0.4014, 0.6296, 0.7321], ["O", 0.9769, 0.4928, 0.964], ["O", 0.2197, 0.7487, 0.9024], ["O", 0.8268, 0.6501, 0.9649], ["Al", 0.2634, 0.4438, 0.7382], ["O", 0.0253, 0.0166, 0.9631], ["Al", 0.3426, 0.7379, 0.7166], ["O", 0.338, 0.4544, 0.7779], ["Ta", 0.0802, 0.0704, 0.7297], ["O", 0.487, 0.3308, 0.6873], ["O", 0.4075, 0.5143, 0.9101], ["O", 0.0588, 0.8997, 0.911], ["O", 0.7809, 0.0571, 0.8582], ["O", 0.2548, 0.4211, 0.6961], ["Al", 0.3792, 0.0387, 0.7269], ["O", 0.5014, 0.0196, 0.6414], ["Al", 0.1811, 0.0101, 0.9414], ["O", 0.6306, 0.6436, 0.6938], ["Al", 0.8354, 0.1802, 0.7129], ["N", 0.1656, 0.6414, 0.6938], ["O", 0.8155, 0.7838, 0.8599], ["Al", 0.3364, 0.8272, 0.9387], ["N", 0.8848, 0.5723, 0.9075], ["Ta", 0.6681, 0.531, 0.6686], ["O", 0.2368, 0.0452, 0.743], ["O", 0.1785, 0.1458, 0.6907], ["Al", 0.7445, 0.6979, 0.8243], ["Al", 0.2841, 0.7682, 0.6632], ["O", 0.9065, 0.7027, 0.8078], ["O", 0.0433, 0.0563, 0.8381], ["Al", 0.2011, 0.8992, 0.8888], ["Ta", 0.028, 0.1866, 0.9416], ["O", 0.9962, 0.6615, 0.7485], ["O", 0.8192, 0.164, 0.6403], ["N", 0.5543, 0.4796, 0.7456], ["N", 0.6626, 0.326, 0.6457], ["O", 0.3404, 0.0025, 0.9188], ["Ta", 0.5631, 0.6833, 0.9352], ["O", 0.341, 0.2276, 0.805], ["O", 0.0495, 0.7639, 0.866], ["O", 0.6621, 0.1685, 0.9077], ["O", 0.8139, 0.6542, 0.6419], ["O", 0.6743, 0.3362, 0.9613], ["Al", 0.8055, 0.1826, 0.8842], ["Al", 0.8202, 0.3051, 0.6616], ["O", 0.1946, 0.1829, 0.9222], ["O", 0.6584, 0.8276, 0.9649], ["O", 0.6553, 0.8596, 0.6432], ["O", 0.5206, 0.0353, 0.7854], ["Ta", 0.1423, 0.9651, 0.6684], ["Al", 0.0638, 0.7344, 0.828], ["O", 0.8766, 0.3375, 0.802], ["O", 0.1863, 0.8525, 0.9621], ["O", 0.3321, 0.1716, 0.6423]]}, "definitions": "The barrier for holes is the channel's valence edge less the insulator's, and that for electrons is the insulator's conduction edge less the channel's. By our own rule, the glass's valence edge passes over one filled level for every 20 anions, which in oxides usually puts it 0.2 to 0.7 eV under the highest, and with nitrogen can put it further. Its conduction edge passes over up to as many empty levels that are spread over fewer than ten atoms.", "run_times": ["r²SCAN and HSE06 on the channel's crystal (8 atoms): 8 s on 16 vCPUs (Intel Xeon).", "melt, quench and vibrations of the glass with PET-MAD, 6 runs (117 atoms): 2,170 to 2,951 s each on 4 vCPUs (AMD EPYC).", "r²SCAN relaxation of the glass in the DFT code, 6 runs (117 atoms): 241 to 539 s each on 16 vCPUs (AMD EPYC, Intel Xeon).", "levels of the glass in the DFT code, once with HSE06 and twice with dielectric-dependent PBE0, 6 runs (117 atoms): 189 to 455 s each on 16 vCPUs (AMD EPYC).", "melt and quench of the insulator on the channel with PET-MAD, 10 runs (288 atoms): 1,236 to 1,869 s each on 16 vCPUs (AMD EPYC).", "r²SCAN relaxation of the stack in the DFT code, 10 runs (384 atoms): 249 to 500 s each on 16 vCPUs (AMD EPYC, Intel Xeon)."]}